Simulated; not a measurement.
{"formula": "ZrMnRu2", "space_group": "P4/mmm", "property": "magnetocrystalline anisotropy and orbital moments", "method": {"name": "r²SCAN with spin–orbit coupling, in the projected form, by second variation, summed by tetrahedra", "program": "dft", "known_error": "On 20 ferromagnetic metals in our tests, given their measured structures and orders, it had the measured easy direction for 16 and the anisotropy constant within a factor of two for 10, but another order can reverse its sign. r²SCAN has no unique form for spins that can tilt. On 60 random magnets with small cells, in the DFT code but with smearing, older PAW data and coarser k-meshes, the spin–orbit part in its multicollinear form, which we trust less, differed from the projected form's by a median of 21%, and had the other sign for 6. In the projected form, second variation came within 10% of self-consistent runs for 56 of the 58 of those that had both."}, "notes": ["The anisotropy is for 0 K, and includes the dipolar energy. We haven't tested the orbital moments against measurements.", "The remaining notes are on the crystal's structure and ground state.", "r²SCAN can give a metal moments that are too large, or that the real one lacks, and can choose the wrong order."], "caution": "Some of these results are doubtful; see the notes after them.", "values": {"anisotropy_constant_MJ_per_m3": -0.047, "anisotropy_energy_meV_per_magnetic_atom": -0.018, "easy_plane_at_right_angles_to": "c", "direction_is_clear_of_the_k_point_error": false, "spin_magnetisation_T": 0.67, "orbital_moments_μB": {"spins along c": {"Zr": -0.003, "Mn": 0.027, "Ru": 0.018}, "spins along a": {"Zr": -0.002, "Mn": 0.028, "Ru": 0.026}}}, "structure": {"cell": {"a": 4.392, "c": 3.204}, "sites": [["Zr", "1a", 0, 0, 0], ["Mn", "1c", 0.5, 0.5, 0], ["Ru", "2e", 0, 0.5, 0.5]], "relaxed_in": "r²SCAN", "starting_structure": "a calculated one from the Alexandria database"}, "ground_state": {"method": "r²SCAN", "program": "dft", "energy_above_hull_meV_per_atom": 14, "magnetic_order": "ferromagnetic"}, "notes_on_the_results": {"notes": ["Spin–orbit coupling is added to the collinear state by second variation. In r²SCAN the spin moments within atomic spheres are Zr −0.06, Mn 3.74, Ru −0.04 μB.", "The spins come out lying in the plane at right angles to c. Along c they cost 0.0180 meV per magnetic atom more, so K = −0.047 MJ/m³, to within about 0.044 from the k-points and how they are summed. K is too near its error, so which direction is easier isn't settled.", "In meV per magnetic atom, the energy along a less that along c is made of −0.077 from spin–orbit coupling in second variation with smearing, +0.013 from removing the smearing and +0.046 from the dipolar fields between the atoms (without a sample's shape). Half the change in each element's spin–orbit energy is Zr −0.066, Mn +0.103, Ru −0.105. That splits what two elements cause together equally between them, and would add up to the first part if second order were exact.", "Orbital moments are means over a site's atoms, projected on orthogonalised (Löwdin) atomic orbitals, in second variation, and positive where parallel to the atom's spin.", "The anisotropy field 2|K|/M would be 0.176 T, but no field, magnetic hardness or energy product is given as a value, since K's sign isn't settled.", "The dipolar part is summed over the spin density of the run without spin–orbit coupling. It leaves out each atom's field on itself, taking an atom to be all the points that lie nearest to it. With touching spheres as the atoms, it would be +0.045 meV per magnetic atom, in place of +0.046.", "In its projected form, r²SCAN sees the spin density only along the direction that is being tested, so a tilt of the spins away from that direction has no exchange field.", "The finest k-mesh has 5,488 points. The directions' energies are summed on it by tetrahedra, which have no smearing but converge more slowly with the k-mesh. The density, the spin and orbital moments and the elements' shares have a Gaussian smearing of 0.1 eV. The PAW data and the cutoff, of 528 eV, are the defaults of the DFT code."]}, "run_times": {"this_property": ["r²SCAN single point (4 atoms, 686 k-points, spin-polarised): 12 s on 4 vCPUs (Intel Xeon).", "NumPy and SciPy, dipolar sum over the spin density: 2 s on 4 vCPUs (Intel Xeon).", "r²SCAN single point with force-theorem magnetic anisotropy, continued from the converged state (4 atoms, 686 k-points, 5,488-point k-mesh for the non-self-consistent bands, spin-polarised): 87 s on 4 vCPUs (Intel Xeon).", "Together these used 6.7 vCPU-minutes."]}}